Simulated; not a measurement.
{"formula": "Na6ZnSn2", "space_group": "C2/m", "property": "spin–orbit splittings at the band edges", "method": {"name": "r²SCAN with spin–orbit coupling", "program": "dft", "known_error": "In our tests on 11 semiconductors with no atom heavier than tellurium, r²SCAN's split-off energies were typically 5% under the measured ones (in Carrier and Wei, arXiv:cond-mat/0403409), while its gaps are usually too narrow, and its spin splittings have had only one test against measurement (Sakano et al., arXiv:1205.3005)."}, "notes": ["The bands, and so the gap, were made self-consistent with spin–orbit coupling, with no atom moved.", "The crystal has an inversion, which with time reversal keeps every level twofold, so no band's spins are split.", "Coordinates of k are in the reciprocal axes of the conventional cell."], "caution": "The crystal's structure or ground state is in some doubt; see the notes after the results.", "values": {"r²SCAN_gap_without_the_coupling_eV": 0.09, "r²SCAN_gap_with_the_coupling_eV": 0.07, "valence_top_at": "near k = (0.11, 0, 0.36)", "conduction_bottom_at": "near k = (0.01, 0.58, 0)", "valence_spin_splitting_meV": 0, "valence_spin_splitting_coefficient_α_eV_Å": 0, "conduction_spin_splitting_meV": 0, "conduction_spin_splitting_coefficient_α_eV_Å": 0}, "structure": {"cell": {"a": 10.017, "b": 5.459, "c": 9.329, "beta": 98.34}, "sites": [["Na", "4i", 0.1743, 0, 0.5916], ["Na", "4i", 0.2929, 0, 0.9305], ["Na", "4i", 0.4701, 0, 0.2729], ["Zn", "2a", 0, 0, 0], ["Sn", "4i", 0.145, 0, 0.2496]], "relaxed_in": "r²SCAN", "starting_structure": "a measured one from the Crystallography Open Database"}, "ground_state": {"method": "r²SCAN", "program": "dft", "energy_above_hull_meV_per_atom": 0, "magnetic_order": "none"}, "notes_on_the_results": {"notes": ["Without the coupling, neither edge is a threefold level that lies clear of the other bands, so no split-off energy is given.", "The remaining notes are on the crystal's structure and ground state.", "In r²SCAN, a gap as narrow as this crystal's is often half the real one, or less."]}, "run_times": {"this_property": ["r²SCAN+SOC single point with band energies (9 atoms, 64 k-points, with a search for the band edges over many further k-points): 12 s on 16 vCPUs (AMD EPYC)."]}}